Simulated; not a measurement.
{"formula": "HfZrO4", "space_group": "I4_1/a", "property": "lattice thermal conductivity", "of": {"temperature_K": 600}, "method": {"name": "the phonons' Boltzmann equation with three-phonon, four-phonon and isotope scattering, and wave-like tunnelling between branches, on forces from r²SCAN", "program": "The DFT code, phono3py 4.13 and FourPhonon 1.3, with our own scripts for the force constants", "known_error": "In our tests near 300 K, some in PBEsol, crystals that were too anharmonic for this method or had imaginary modes came out at 0.3 to 4 times the measured value."}, "notes": ["Hf and Zr are ordered here on sites with like surroundings, over which a real sample may mix them at random. The conductivity is the ordered model's. Scattering by disorder is left out, so the disordered alloy's may be several times lower, above all where it mixes unlike masses.", "Wavevectors q are in the reciprocal axes of the conventional cell.", "The values leave out spin–orbit coupling.", "The remaining notes are on the crystal's structure and ground state.", "The gap in r²SCAN is typically 20 to 30% too narrow, by our tests."], "caution": "Some of these results are doubtful; see the notes after them.", "structure": {"origin_choice": 2, "cell": {"a": 5.076, "c": 10.43}, "sites": [["Hf", "4a", 0, 0.25, 0.125], ["Zr", "4b", 0, 0.25, 0.625], ["O", "16f", 0.2486, -0.0012, 0.7768]], "relaxed_in": "r²SCAN", "starting_structure": "a calculated one from the Materials Project"}, "values": {"conductivity_W_per_m_K": null}, "ground_state": {"method": "r²SCAN", "program": "dft", "energy_above_hull_meV_per_atom": 38, "magnetic_order": "none"}, "notes_on_the_results": {"notes": ["The conductivity isn't settled, since at 600 K the calculated widths of its phonons are on average 14.2% of their frequencies, and we trust this perturbation theory only up to 8%. The fitted force constants give no imaginary phonon.", "The solution itself came to 2.20 W/(m K), as a mean over directions. That and the figures below may be far off, and count as no values. In our tests, crystals that were too anharmonic mostly came out at 0.4 to 0.9 times their measured conductivities, but CuI at 4 times. The force constants were fitted to the forces in 118 randomly displaced supercells, with Born charges found by perturbation theory with r²SCAN.", "By direction, the solution came to 2.29 W/(m K) in the plane of a and b, and 2.02 along c.", "The heat capacity is 3.42 MJ/(m³ K). In displacements as large as classical thermal motion's, the cubic forces are 18% of the harmonic ones. The strongest bonds set that figure, which says little of a loosely held atom. Over all the modes, most of which carry little heat, the phonons' widths are on average 14.2% of their frequencies. Four-phonon collisions make 20% of the scattering of those that carry the heat.", "Half of the heat is carried by phonons below 240 cm⁻¹, and nine tenths below 547, in a spectrum that reaches 736. Half is carried by free paths of over 0.57 nm, in modes that hold 14% of the heat capacity. Half is carried by phonons that are faster than 3.5 km/s, and half by those that live longer than 0.15 ps. These medians follow whichever modes still carry the heat, so more scattering can raise them.", "By frequency, in steps of 100 cm⁻¹ from zero, the shares of the heat are 30, 14, 13, 16, 10 and 12%, with 4% above 600. By branch, counted from the lowest at each wavevector, the first 6 carry 8, 11, 10, 2, 3 and 3%, and the other 30 together 64%.", "These are the 8 modes with the largest shares of the heat on this mesh of 810 wavevectors, each with its number of equivalent wavevectors, its frequency, speed and lifetime, and their joint share: branch 3 at q = (1/9, 0, 0), ×4, 55 cm⁻¹, 7.3 km/s, 2.6 ps, 3.4%; branch 3 at q = (1/9, 0, 1/5), ×8, 55 cm⁻¹, 6.4 km/s, 1.4 ps, 2.2%; branch 2 at q = (1/9, 1/9, 1/5), ×8, 42 cm⁻¹, 4.5 km/s, 2.2 ps, 1.6%; branch 2 at q = (1/9, 0, 1/5), ×8, 39 cm⁻¹, 4.6 km/s, 1.6 ps, 1.4%; branch 3 at q = (0, 0, 1/5), ×2, 39 cm⁻¹, 5.9 km/s, 3.1 ps, 1.1%; branch 3 at q = (1/9, 1/9, 1/5), ×8, 68 cm⁻¹, 5.6 km/s, 0.77 ps, 0.9%; branch 2 at q = (2/9, 0, 1/5), ×8, 47 cm⁻¹, 4.3 km/s, 1.2 ps, 0.7%; branch 3 at q = (1/9, 1/9, 0), ×4, 67 cm⁻¹, 5.8 km/s, 0.87 ps, 0.6%. The modes nearest Γ also stand for the longer waves that the mesh misses, so their shares, and those of the lowest frequencies, depend on the mesh. The four-phonon rates are sampled at random, so the lifetime and share of a mode that is scattered mostly that way can be far off.", "It would be 18% higher without four-phonon scattering, the same with one isotope of each element, and 3% lower by relaxation times, which treat every collision as resisting the flow. Tunnelling between modes gives 43% of it, or 0.94 W/(m K), which is left out of the shares of the heat above. Our own correction for the longest sound waves, which phono3py's mesh samples poorly, gives 3% of the conductivity. In grains of 100 nm, whose walls scatter every phonon, it is 2.17 W/(m K), or 99% as much. Of the heat in those grains, tunnelling aside, half is carried below 245 cm⁻¹ and nine tenths below 548, and the lowest three branches carry 27%. With the bulk crystal's tunnelling, the conductivity within such a grain is 2.26 W/(m K) along a, 2.26 along b and 2.00 along c. Tunnelling isn't calculated again for the mean values without four-phonon scattering, with one isotope of each element and in grains, but is held at 0.94 W/(m K).", "By the fitted force constants, the lowest optical mode at Γ is 75 cm⁻¹, moving the atoms mostly along c, with 59% of its kinetic energy on Hf, 23% on Zr and 18% on O; and the lowest mode of the waves that double the cell, at the zone-boundary point q = (0, 0, 1), is 38 cm⁻¹, moving the atoms mostly perpendicular to c, with 63% of its kinetic energy on Hf and 28% on Zr. Under 40 cm⁻¹ the fit can be off by tens of cm⁻¹, and can hide a weak instability.", "At 600 K its phonons are strongly damped. Heat then also shifts their frequencies, which is left out, and can change the value by a third or more.", "A separate calculation of its harmonic spectrum, by frozen waves, found no imaginary mode at its own wavevectors."]}, "run_times": {"this_property": ["Drawing of randomly displaced supercells: 2 s on 4 vCPUs (AMD EPYC).", "r²SCAN single point, 38 runs: from 9 s (60 atoms, 2×2×2 k-mesh) to 23 s (60 atoms, 12 k-points) on 16 vCPUs (AMD EPYC), summing to 9.0 min.", "r²SCAN single point, 84 runs: from 15 s (36 atoms, 6 k-points) to 43 s (60 atoms, 6 k-points) on 4 vCPUs (AMD EPYC), summing to 42 min.", "r²SCAN DFPT permittivity and Born charges with their ground state (12 atoms, 75 k-points, further k-points of its own for the field's response): 10 s on 16 vCPUs (AMD EPYC).", "phono3py and FourPhonon, phonon Boltzmann transport with three-phonon scattering and randomly sampled four-phonon processes, after a fit of force constants to given forces (12 atoms, 810 three-phonon q-points): 4.1 min on 16 vCPUs (AMD EPYC).", "Together these used 6.3 vCPU-hours."]}}